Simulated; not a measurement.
{"material": "amorphous Si₀.₉Ba₀.₁O₁.₉ on GaN", "family": "amorphous insulators on GaN and silicon carbide", "design": {"channel": "GaN", "host": "Si", "guest": "Ba", "share": 0.1, "nitrogen": 0}, "what": "one periodic stack of amorphous Si₀.₉Ba₀.₁O₁.₉ and GaN(0001), with two interfaces", "formula": "Ba4Ga120H18N120O87Si37", "method": "Quenched from the melt with the learned potential PET-MAD, and partly relaxed in r²SCAN with the channel's inner planes held. The barriers use this stack's line-up, HSE06 edges for the channel, and dielectric-dependent PBE0 edges for the vibrating glass. The channel is two mirrored halves, whose backs are capped with hydrogen and face each other across a gap.", "check_against_measurements": {"summary": "Barriers for holes were compared with 18 photoemission values from three groups, mostly of simple oxides on GaN. A change of insulator within one group's values was 0.63 eV off, against 1.03 eV for predicting no change, but among the metal oxides alone it was hardly better than predicting no change. Barriers for electrons failed the same check (1.6 eV off, no better than no change), and oxynitrides, the interface's own dipole and the other properties are unchecked.", "properties": {"barrier for holes": {"bar": "missed, with an error in a change of 0.63 eV, where 0.5 was allowed and predicting no change gives 1.03", "least_change_taken_as_resolved": "0.65 eV"}}, "failed": {"barrier for electrons": "an error in a change of 1.63 eV, against a bar of 0.50 and 1.60 for predicting no change"}}, "known_limit": "Against 12 measured cases on GaN and SiC, ten of this method's conduction edges were within about 0.8 eV, as often high as low. MgO's was about 3 eV too low, and that of an oxide of Al and Ti 1.5 eV too high. So a change in the barrier for electrons between insulators was no better than predicting none.", "caveats": ["By our own rule, a cell is partly crystallised if its cations' strongest Bragg peak is over half a perfect crystal's. Glassy ones have 0.15 to 0.4 of it, and some lie between.", "The hybrid's gaps of these glasses can miss those of real films by about 2 eV either way. Silica's is 9.9 eV against a measured 8.9 (Afanas'ev and Stesmans, 2000), and MgO's barriers on GaN are 2.3 eV for holes and 0.1 for electrons, against a measured 1.2 and 2.8 (Supardan and colleagues, 2019)."], "against_photoemission": "This very pair wasn't compared. In the check's SiO₂ on GaN, the barrier for holes is within 0.1 eV of the median of 2 series of measurements (whose values span 1.2 eV). This design may miss by another amount.", "quench_ps": 13.8, "partly_crystallised": false, "strongest_bragg_peak_of_the_cations": 0.24, "barriers_ev": {"electrons": 3.477, "holes": 1.647}, "r2scan_gap_at_one_k_point_ev": 2.287, "largest_force_left_ev_angstrom": 0.124, "structure_from_learned_potential": {"lattice_angstrom": [[9.567, 5.524, 0.0], [-9.567, 5.524, 0.0], [0.0, 0.0, 48.578]], "sites_fractional": [["Ga", 0.0078, 0.4975, 0.577], ["Ga", 0.1741, 0.8366, 0.5782], ["Ga", 0.0053, 0.0005, 0.5753], ["Ga", 0.1707, 0.3306, 0.5756], ["Ga", 0.3359, 0.6646, 0.5801], ["Ga", 0.3419, 0.1646, 0.5773], ["Ga", 0.499, 0.5118, 0.5772], ["Ga", 0.6739, 0.8333, 0.5768], ["Ga", 0.5137, 0.0033, 0.58], ["Ga", 0.6727, 0.336, 0.5757], ["Ga", 0.8432, 0.6709, 0.5777], ["Ga", 0.8373, 0.1676, 0.5779], ["N", 0.1677, 0.6677, 0.5641], ["N", 0.3464, 0.0022, 0.5651], ["N", 0.1764, 0.1649, 0.5643], ["N", 0.3299, 0.4995, 0.563], ["N", 0.5043, 0.8324, 0.5661], ["N", 0.5014, 0.34, 0.566], ["N", 0.6738, 0.6673, 0.5641], ["N", 0.8351, 0.0009, 0.5638], ["N", 0.6722, 0.1682, 0.5639], ["N", 0.8421, 0.5031, 0.5653], ["N", 0.0078, 0.8346, 0.5632], ["N", 0.0031, 0.3321, 0.5632], ["Ga", 0.1667, 0.6669, 0.5244], ["Ga", 0.3352, 0.9997, 0.5246], ["Ga", 0.1681, 0.1664, 0.5238], ["Ga", 0.3327, 0.5008, 0.5237], ["Ga", 0.4998, 0.8329, 0.5251], ["Ga", 0.4996, 0.3345, 0.5245], ["Ga", 0.6679, 0.6669, 0.524], ["Ga", 0.8329, 0.0003, 0.5239], ["Ga", 0.6671, 0.1656, 0.5242], ["Ga", 0.8355, 0.5012, 0.5244], ["Ga", 0.0012, 0.8329, 0.5239], ["Ga", 0.9998, 0.3332, 0.5237], ["N", 0.0, 0.5, 0.5109], ["N", 0.1667, 0.8333, 0.5109], ["N", 0.0, 0.0, 0.5109], ["N", 0.1667, 0.3333, 0.5109], ["N", 0.3333, 0.6667, 0.5109], ["N", 0.3333, 0.1667, 0.5109], ["N", 0.5, 0.5, 0.5109], ["N", 0.6667, 0.8333, 0.5109], ["N", 0.5, 0.0, 0.5109], ["N", 0.6667, 0.3333, 0.5109], ["N", 0.8333, 0.6667, 0.5109], ["N", 0.8333, 0.1667, 0.5109], ["Ga", 0.0, 0.5, 0.4706], ["Ga", 0.1667, 0.8333, 0.4706], ["Ga", 0.0, 0.0, 0.4706], ["Ga", 0.1667, 0.3333, 0.4706], ["Ga", 0.3333, 0.6667, 0.4706], ["Ga", 0.3333, 0.1667, 0.4706], ["Ga", 0.5, 0.5, 0.4706], ["Ga", 0.6667, 0.8333, 0.4706], ["Ga", 0.5, 0.0, 0.4706], ["Ga", 0.6667, 0.3333, 0.4706], ["Ga", 0.8333, 0.6667, 0.4706], ["Ga", 0.8333, 0.1667, 0.4706], ["N", 0.1667, 0.6667, 0.4575], ["N", 0.3333, 1.0, 0.4575], ["N", 0.1667, 0.1667, 0.4575], ["N", 0.3333, 0.5, 0.4575], ["N", 0.5, 0.8333, 0.4575], ["N", 0.5, 0.3333, 0.4575], ["N", 0.6667, 0.6667, 0.4575], ["N", 0.8333, 1.0, 0.4575], ["N", 0.6667, 0.1667, 0.4575], ["N", 0.8333, 0.5, 0.4575], ["N", 0.0, 0.8333, 0.4575], ["N", 1.0, 0.3333, 0.4575], ["Ga", 0.1667, 0.6667, 0.4172], ["Ga", 0.3333, 1.0, 0.4172], ["Ga", 0.1667, 0.1667, 0.4172], ["Ga", 0.3333, 0.5, 0.4172], ["Ga", 0.5, 0.8333, 0.4172], ["Ga", 0.5, 0.3333, 0.4172], ["Ga", 0.6667, 0.6667, 0.4172], ["Ga", 0.8333, 1.0, 0.4172], ["Ga", 0.6667, 0.1667, 0.4172], ["Ga", 0.8333, 0.5, 0.4172], ["Ga", 0.0, 0.8333, 0.4172], ["Ga", 1.0, 0.3333, 0.4172], ["N", 0.0, 0.5, 0.404], ["N", 0.1667, 0.8333, 0.404], ["N", 0.0, 0.0, 0.404], ["N", 0.1667, 0.3333, 0.404], ["N", 0.3333, 0.6667, 0.404], ["N", 0.3333, 0.1667, 0.404], ["N", 0.5, 0.5, 0.404], ["N", 0.6667, 0.8333, 0.404], ["N", 0.5, 0.0, 0.404], ["N", 0.6667, 0.3333, 0.404], ["N", 0.8333, 0.6667, 0.404], ["N", 0.8333, 0.1667, 0.404], ["Ga", 0.0, 0.5, 0.3637], ["Ga", 0.1667, 0.8333, 0.3637], ["Ga", 0.0, 0.0, 0.3637], ["Ga", 0.1667, 0.3333, 0.3637], ["Ga", 0.3333, 0.6667, 0.3637], ["Ga", 0.3333, 0.1667, 0.3637], ["Ga", 0.5, 0.5, 0.3637], ["Ga", 0.6667, 0.8333, 0.3637], ["Ga", 0.5, 0.0, 0.3637], ["Ga", 0.6667, 0.3333, 0.3637], ["Ga", 0.8333, 0.6667, 0.3637], ["Ga", 0.8333, 0.1667, 0.3637], ["N", 0.1667, 0.6667, 0.3505], ["N", 0.3333, 1.0, 0.3505], ["N", 0.1667, 0.1667, 0.3505], ["N", 0.3333, 0.5, 0.3505], ["N", 0.5, 0.8333, 0.3505], ["N", 0.5, 0.3333, 0.3505], ["N", 0.6667, 0.6667, 0.3505], ["N", 0.8333, 1.0, 0.3505], ["N", 0.6667, 0.1667, 0.3505], ["N", 0.8333, 0.5, 0.3505], ["N", 0.0, 0.8333, 0.3505], ["N", 1.0, 0.3333, 0.3505], ["H", 0.3333, 1.0, 0.3295], ["H", 0.1667, 0.1667, 0.3295], ["H", 0.3333, 0.5, 0.3295], ["H", 0.5, 0.8333, 0.3295], ["H", 0.6667, 0.6667, 0.3295], ["H", 0.6667, 0.1667, 0.3295], ["H", 0.8333, 0.5, 0.3295], ["H", 0.0, 0.8333, 0.3295], ["H", 1.0, 0.3333, 0.3295], ["Ga", 0.0011, 0.5007, 0.0004], ["Ga", 0.1759, 0.8272, 0.9972], ["Ga", 0.989, 0.9907, 0.9987], ["Ga", 0.159, 0.3268, 0.9988], ["Ga", 0.3299, 0.6584, 0.9998], ["Ga", 0.3295, 0.1603, 0.0001], ["Ga", 0.4957, 0.4931, 0.0016], ["Ga", 0.6597, 0.8254, 0.9994], ["Ga", 0.5007, 0.9929, 0.0004], ["Ga", 0.6639, 0.3288, 0.0072], ["Ga", 0.8331, 0.6631, 0.0006], ["Ga", 0.8279, 0.1591, 0.9989], ["N", 0.1665, 0.6627, 0.0141], ["N", 0.3359, 0.9982, 0.0129], ["N", 0.1596, 0.1583, 0.012], ["N", 0.33, 0.4914, 0.013], ["N", 0.4947, 0.8234, 0.014], ["N", 0.4965, 0.3285, 0.0142], ["N", 0.6659, 0.6587, 0.0138], ["N", 0.8243, 0.9915, 0.0138], ["N", 0.6669, 0.1653, 0.0143], ["N", 0.8303, 0.4967, 0.0138], ["N", 0.0043, 0.8284, 0.0107], ["N", 0.9962, 0.3322, 0.0128], ["Ga", 0.1674, 0.6671, 0.0534], ["Ga", 0.3337, 0.9993, 0.053], ["Ga", 0.1651, 0.1656, 0.0526], ["Ga", 0.3323, 0.4993, 0.0532], ["Ga", 0.4994, 0.8315, 0.0534], ["Ga", 0.4981, 0.3328, 0.0546], ["Ga", 0.6669, 0.6663, 0.0537], ["Ga", 0.8319, 0.9987, 0.0532], ["Ga", 0.6672, 0.1647, 0.0544], ["Ga", 0.8348, 0.5012, 0.0544], ["Ga", 0.002, 0.8336, 0.0523], ["Ga", 0.9998, 0.3334, 0.0529], ["N", 0.0, 0.5, 0.0666], ["N", 0.1667, 0.8333, 0.0666], ["N", 0.0, 0.0, 0.0666], ["N", 0.1667, 0.3333, 0.0666], ["N", 0.3333, 0.6667, 0.0666], ["N", 0.3333, 0.1667, 0.0666], ["N", 0.5, 0.5, 0.0666], ["N", 0.6667, 0.8333, 0.0666], ["N", 0.5, 0.0, 0.0666], ["N", 0.6667, 0.3333, 0.0666], ["N", 0.8333, 0.6667, 0.0666], ["N", 0.8333, 0.1667, 0.0666], ["Ga", 0.0, 0.5, 0.1069], ["Ga", 0.1667, 0.8333, 0.1069], ["Ga", 0.0, 0.0, 0.1069], ["Ga", 0.1667, 0.3333, 0.1069], ["Ga", 0.3333, 0.6667, 0.1069], ["Ga", 0.3333, 0.1667, 0.1069], ["Ga", 0.5, 0.5, 0.1069], ["Ga", 0.6667, 0.8333, 0.1069], ["Ga", 0.5, 0.0, 0.1069], ["Ga", 0.6667, 0.3333, 0.1069], ["Ga", 0.8333, 0.6667, 0.1069], ["Ga", 0.8333, 0.1667, 0.1069], ["N", 0.1667, 0.6667, 0.1201], ["N", 0.3333, 1.0, 0.1201], ["N", 0.1667, 0.1667, 0.1201], ["N", 0.3333, 0.5, 0.1201], ["N", 0.5, 0.8333, 0.1201], ["N", 0.5, 0.3333, 0.1201], ["N", 0.6667, 0.6667, 0.1201], ["N", 0.8333, 1.0, 0.1201], ["N", 0.6667, 0.1667, 0.1201], ["N", 0.8333, 0.5, 0.1201], ["N", 0.0, 0.8333, 0.1201], ["N", 1.0, 0.3333, 0.1201], ["Ga", 0.1667, 0.6667, 0.1604], ["Ga", 0.3333, 1.0, 0.1604], ["Ga", 0.1667, 0.1667, 0.1604], ["Ga", 0.3333, 0.5, 0.1604], ["Ga", 0.5, 0.8333, 0.1604], ["Ga", 0.5, 0.3333, 0.1604], ["Ga", 0.6667, 0.6667, 0.1604], ["Ga", 0.8333, 1.0, 0.1604], ["Ga", 0.6667, 0.1667, 0.1604], ["Ga", 0.8333, 0.5, 0.1604], ["Ga", 0.0, 0.8333, 0.1604], ["Ga", 1.0, 0.3333, 0.1604], ["N", 0.0, 0.5, 0.1736], ["N", 0.1667, 0.8333, 0.1736], ["N", 0.0, 0.0, 0.1736], ["N", 0.1667, 0.3333, 0.1736], ["N", 0.3333, 0.6667, 0.1736], ["N", 0.3333, 0.1667, 0.1736], ["N", 0.5, 0.5, 0.1736], ["N", 0.6667, 0.8333, 0.1736], ["N", 0.5, 0.0, 0.1736], ["N", 0.6667, 0.3333, 0.1736], ["N", 0.8333, 0.6667, 0.1736], ["N", 0.8333, 0.1667, 0.1736], ["Ga", 0.0, 0.5, 0.2139], ["Ga", 0.1667, 0.8333, 0.2139], ["Ga", 0.0, 0.0, 0.2139], ["Ga", 0.1667, 0.3333, 0.2139], ["Ga", 0.3333, 0.6667, 0.2139], ["Ga", 0.3333, 0.1667, 0.2139], ["Ga", 0.5, 0.5, 0.2139], ["Ga", 0.6667, 0.8333, 0.2139], ["Ga", 0.5, 0.0, 0.2139], ["Ga", 0.6667, 0.3333, 0.2139], ["Ga", 0.8333, 0.6667, 0.2139], ["Ga", 0.8333, 0.1667, 0.2139], ["N", 0.1667, 0.6667, 0.227], ["N", 0.3333, 1.0, 0.227], ["N", 0.1667, 0.1667, 0.227], ["N", 0.3333, 0.5, 0.227], ["N", 0.5, 0.8333, 0.227], ["N", 0.5, 0.3333, 0.227], ["N", 0.6667, 0.6667, 0.227], ["N", 0.8333, 1.0, 0.227], ["N", 0.6667, 0.1667, 0.227], ["N", 0.8333, 0.5, 0.227], ["N", 0.0, 0.8333, 0.227], ["N", 1.0, 0.3333, 0.227], ["H", 0.3333, 1.0, 0.248], ["H", 0.1667, 0.1667, 0.248], ["H", 0.3333, 0.5, 0.248], ["H", 0.5, 0.8333, 0.248], ["H", 0.6667, 0.6667, 0.248], ["H", 0.6667, 0.1667, 0.248], ["H", 0.8333, 0.5, 0.248], ["H", 0.0, 0.8333, 0.248], ["H", 1.0, 0.3333, 0.248], ["Si", 0.1627, 0.605, 0.6357], ["O", 0.5612, 0.4332, 0.6885], ["Si", 0.3038, 0.7607, 0.9441], ["O", 0.5674, 0.3906, 0.8124], ["O", 0.038, 0.0267, 0.7032], ["O", 0.9465, 0.4723, 0.8004], ["O", 0.7223, 0.6085, 0.7262], ["O", 0.3022, 0.3069, 0.922], ["O", 0.2933, 0.5125, 0.8673], ["O", 0.5122, 0.4659, 0.96], ["O", 0.0557, 0.5188, 0.8764], ["O", 0.1605, 0.3168, 0.6128], ["Si", 0.6385, 0.7065, 0.8889], ["O", 0.1274, 0.3888, 0.9096], ["O", 0.8323, 0.523, 0.6734], ["Si", 0.9582, 0.1792, 0.8348], ["Si", 0.4739, 0.4548, 0.6646], ["Ba", 0.762, 0.4944, 0.8483], ["O", 0.0393, 0.2933, 0.6599], ["Si", 0.604, 0.99, 0.9372], ["O", 0.4861, 0.7938, 0.6453], ["O", 0.4315, 0.7955, 0.7714], ["O", 0.5227, 0.7546, 0.8837], ["O", 0.7168, 0.3686, 0.7161], ["O", 0.0311, 0.1196, 0.7525], ["Ba", 0.4468, 0.5355, 0.7891], ["O", 0.0365, 0.4637, 0.6184], ["Si", 0.4607, 0.7771, 0.7406], ["O", 0.6884, 0.2552, 0.7898], ["O", 0.3668, 0.1883, 0.9637], ["O", 0.8665, 0.5397, 0.757], ["O", 0.8421, 0.8701, 0.7407], ["Si", 0.7229, 0.4746, 0.7404], ["Si", 0.6763, 0.9582, 0.6999], ["O", 0.6235, 0.7391, 0.9651], ["O", 0.3211, 0.676, 0.7226], ["Si", 0.8487, 0.3038, 0.7961], ["O", 0.5528, 0.9188, 0.7223], ["O", 0.7627, 0.3796, 0.9419], ["O", 0.2132, 0.3613, 0.775], ["Si", 0.9943, 0.6396, 0.68], ["O", 0.7081, 0.8257, 0.619], ["O", 0.8563, 0.7054, 0.6149], ["O", 0.6724, 0.3313, 0.6125], ["Si", 0.0591, 0.239, 0.776], ["O", 0.2529, 0.8501, 0.9627], ["O", 0.0591, 0.2917, 0.8572], ["Si", 0.685, 0.3956, 0.6849], ["O", 0.2344, 0.9449, 0.8338], ["O", 0.6217, 0.1264, 0.9217], ["O", 0.1493, 0.4176, 0.7082], ["Si", 0.9181, 0.9193, 0.862], ["O", 0.1734, 0.3386, 0.9621], ["Ba", 0.1523, 0.985, 0.7855], ["O", 0.5284, 0.3054, 0.9196], ["O", 0.0968, 0.7396, 0.783], ["Si", 0.1809, 0.4074, 0.676], ["O", 0.4723, 0.6116, 0.6067], ["Si", 0.6413, 0.6239, 0.9497], ["Si", 0.9342, 0.0267, 0.727], ["Si", 0.1583, 0.5553, 0.723], ["O", 0.314, 0.6462, 0.9628], ["O", 0.082, 0.6721, 0.6515], ["O", 0.8745, 0.0249, 0.8486], ["O", 0.1834, 0.0143, 0.6608], ["Si", 0.0113, 0.5834, 0.7736], ["O", 0.7288, 0.34, 0.886], ["Si", 0.8762, 0.5426, 0.9445], ["O", 0.8461, 0.2249, 0.8248], ["O", 0.1066, 0.7681, 0.8756], ["O", 0.2724, 0.6988, 0.613], ["O", 0.6045, 0.0038, 0.9704], ["Si", 0.7027, 0.7426, 0.726], ["O", 0.9209, 0.949, 0.9635], ["Si", 0.4459, 0.6366, 0.8586], ["O", 0.937, 0.6105, 0.9145], ["Si", 0.0214, 0.3016, 0.6267], ["O", 0.6349, 0.6283, 0.917], ["O", 0.0214, 0.1347, 0.9245], ["O", 0.6437, 0.0138, 0.6715], ["Si", 0.5556, 0.2878, 0.788], ["O", 0.3841, 0.9576, 0.6555], ["O", 0.0985, 0.533, 0.7539], ["Si", 0.2793, 0.9926, 0.6381], ["O", 0.738, 0.9704, 0.9289], ["Ba", 0.441, 0.9251, 0.8125], ["O", 0.2286, 0.5516, 0.6591], ["O", 0.5695, 0.0234, 0.6165], ["Si", 0.5474, 0.2774, 0.6334], ["O", 0.9004, 0.8783, 0.6587], ["O", 0.6886, 0.8147, 0.6977], ["O", 0.9218, 0.2576, 0.7727], ["Si", 0.4211, 0.3079, 0.9411], ["O", 0.4906, 0.3868, 0.6363], ["O", 0.5874, 0.3889, 0.7599], ["Si", 0.0378, 0.9304, 0.678], ["O", 0.4179, 0.1388, 0.7857], ["O", 0.9946, 0.571, 0.9662], ["Si", 0.5256, 0.955, 0.6467], ["Si", 0.0779, 0.646, 0.8969], ["O", 0.8733, 0.1898, 0.6148], ["O", 0.828, 0.0719, 0.7133], ["Si", 0.1119, 0.885, 0.8551], ["Si", 0.1523, 0.2903, 0.9308], ["O", 0.4474, 0.6955, 0.8292], ["O", 0.2029, 0.6856, 0.9176], ["O", 0.0165, 0.7869, 0.6912], ["O", 0.0347, 0.1623, 0.8073], ["O", 0.453, 0.8619, 0.9291], ["Si", 0.6639, 0.2854, 0.9152], ["O", 0.079, 0.9938, 0.8733], ["O", 0.6119, 0.2645, 0.6631], ["O", 0.9484, 0.8188, 0.8404], ["O", 0.5584, 0.6196, 0.6582], ["O", 0.3942, 0.1428, 0.6213], ["Si", 0.8887, 0.0536, 0.9453], ["Si", 0.553, 0.7083, 0.6329], ["O", 0.8835, 0.1731, 0.9637], ["O", 0.1854, 0.8946, 0.6139], ["O", 0.7992, 0.8193, 0.8834], ["O", 0.0594, 0.589, 0.7037], ["O", 0.3131, 0.3833, 0.6739], ["Si", 0.1332, 0.4257, 0.8777], ["Si", 0.8711, 0.8491, 0.6263], ["O", 0.5574, 0.6974, 0.7425], ["O", 0.571, 0.5893, 0.8635], ["O", 0.7887, 0.6216, 0.9591], ["O", 0.9818, 0.9907, 0.6119]]}, "structure_after_r2scan": {"lattice_angstrom": [[9.567, 5.524, 0.0], [-9.567, 5.524, 0.0], [0.0, 0.0, 48.578]], "sites_fractional": [["Ga", 0.0042, 0.4991, 0.5767], ["Ga", 0.171, 0.8377, 0.5783], ["Ga", 0.0017, 0.0004, 0.5756], ["Ga", 0.1663, 0.3314, 0.5762], ["Ga", 0.3321, 0.6668, 0.5806], ["Ga", 0.3375, 0.1658, 0.5777], ["Ga", 0.4941, 0.5138, 0.5774], ["Ga", 0.6695, 0.8355, 0.5764], ["Ga", 0.5092, 0.0055, 0.5795], ["Ga", 0.6681, 0.3371, 0.5761], ["Ga", 0.8384, 0.6723, 0.5781], ["Ga", 0.8344, 0.1691, 0.5779], ["N", 0.1646, 0.6687, 0.5639], ["N", 0.3425, 0.0038, 0.565], ["N", 0.1721, 0.166, 0.5646], ["N", 0.3253, 0.5001, 0.5632], ["N", 0.5004, 0.8345, 0.566], ["N", 0.4972, 0.3413, 0.566], ["N", 0.669, 0.6685, 0.5643], ["N", 0.8322, 0.0024, 0.5637], ["N", 0.6695, 0.1705, 0.5641], ["N", 0.8379, 0.5044, 0.5655], ["N", 0.0038, 0.8348, 0.5634], ["N", 0.0001, 0.3335, 0.5632], ["Ga", 0.1665, 0.6671, 0.5243], ["Ga", 0.3347, 1.0, 0.5246], ["Ga", 0.1677, 0.1667, 0.5241], ["Ga", 0.3319, 0.5006, 0.5238], ["Ga", 0.4991, 0.8332, 0.525], ["Ga", 0.4989, 0.3346, 0.5246], ["Ga", 0.6674, 0.6669, 0.5241], ["Ga", 0.8328, 0.0006, 0.5239], ["Ga", 0.667, 0.1662, 0.5243], ["Ga", 0.835, 0.5015, 0.5245], ["Ga", 0.0008, 0.833, 0.524], ["Ga", 0.9997, 0.3333, 0.5237], ["N", 0.0, 0.5, 0.5109], ["N", 0.1667, 0.8333, 0.5109], ["N", 0.0, 0.0, 0.5109], ["N", 0.1667, 0.3333, 0.5109], ["N", 0.3333, 0.6667, 0.5109], ["N", 0.3333, 0.1667, 0.5109], ["N", 0.5, 0.5, 0.5109], ["N", 0.6667, 0.8333, 0.5109], ["N", 0.5, 0.0, 0.5109], ["N", 0.6667, 0.3333, 0.5109], ["N", 0.8333, 0.6667, 0.5109], ["N", 0.8333, 0.1667, 0.5109], ["Ga", 0.0, 0.5, 0.4706], ["Ga", 0.1667, 0.8333, 0.4706], ["Ga", 0.0, 0.0, 0.4706], ["Ga", 0.1667, 0.3333, 0.4706], ["Ga", 0.3333, 0.6667, 0.4706], ["Ga", 0.3333, 0.1667, 0.4706], ["Ga", 0.5, 0.5, 0.4706], ["Ga", 0.6667, 0.8333, 0.4706], ["Ga", 0.5, 0.0, 0.4706], ["Ga", 0.6667, 0.3333, 0.4706], ["Ga", 0.8333, 0.6667, 0.4706], ["Ga", 0.8333, 0.1667, 0.4706], ["N", 0.1667, 0.6667, 0.4575], ["N", 0.3333, 1.0, 0.4575], ["N", 0.1667, 0.1667, 0.4575], ["N", 0.3333, 0.5, 0.4575], ["N", 0.5, 0.8333, 0.4575], ["N", 0.5, 0.3333, 0.4575], ["N", 0.6667, 0.6667, 0.4575], ["N", 0.8333, 1.0, 0.4575], ["N", 0.6667, 0.1667, 0.4575], ["N", 0.8333, 0.5, 0.4575], ["N", 0.0, 0.8333, 0.4575], ["N", 1.0, 0.3333, 0.4575], ["Ga", 0.1667, 0.6667, 0.4172], ["Ga", 0.3333, 1.0, 0.4172], ["Ga", 0.1667, 0.1667, 0.4172], ["Ga", 0.3333, 0.5, 0.4172], ["Ga", 0.5, 0.8333, 0.4172], ["Ga", 0.5, 0.3333, 0.4172], ["Ga", 0.6667, 0.6667, 0.4172], ["Ga", 0.8333, 1.0, 0.4172], ["Ga", 0.6667, 0.1667, 0.4172], ["Ga", 0.8333, 0.5, 0.4172], ["Ga", 0.0, 0.8333, 0.4172], ["Ga", 1.0, 0.3333, 0.4172], ["N", 0.0, 0.5, 0.404], ["N", 0.1667, 0.8333, 0.404], ["N", 0.0, 0.0, 0.404], ["N", 0.1667, 0.3333, 0.404], ["N", 0.3333, 0.6667, 0.404], ["N", 0.3333, 0.1667, 0.404], ["N", 0.5, 0.5, 0.404], ["N", 0.6667, 0.8333, 0.404], ["N", 0.5, 0.0, 0.404], ["N", 0.6667, 0.3333, 0.404], ["N", 0.8333, 0.6667, 0.404], ["N", 0.8333, 0.1667, 0.404], ["Ga", 0.0, 0.5, 0.3637], ["Ga", 0.1667, 0.8333, 0.3637], ["Ga", 0.0, 0.0, 0.3637], ["Ga", 0.1667, 0.3333, 0.3637], ["Ga", 0.3333, 0.6667, 0.3637], ["Ga", 0.3333, 0.1667, 0.3637], ["Ga", 0.5, 0.5, 0.3637], ["Ga", 0.6667, 0.8333, 0.3637], ["Ga", 0.5, 0.0, 0.3637], ["Ga", 0.6667, 0.3333, 0.3637], ["Ga", 0.8333, 0.6667, 0.3637], ["Ga", 0.8333, 0.1667, 0.3637], ["N", 0.1667, 0.6667, 0.3505], ["N", 0.3333, 1.0, 0.3505], ["N", 0.1667, 0.1667, 0.3505], ["N", 0.3333, 0.5, 0.3505], ["N", 0.5, 0.8333, 0.3505], ["N", 0.5, 0.3333, 0.3505], ["N", 0.6667, 0.6667, 0.3505], ["N", 0.8333, 1.0, 0.3505], ["N", 0.6667, 0.1667, 0.3505], ["N", 0.8333, 0.5, 0.3505], ["N", 0.0, 0.8333, 0.3505], ["N", 1.0, 0.3333, 0.3505], ["H", 0.3333, 1.0, 0.3295], ["H", 0.1667, 0.1667, 0.3295], ["H", 0.3333, 0.5, 0.3295], ["H", 0.5, 0.8333, 0.3295], ["H", 0.6667, 0.6667, 0.3295], ["H", 0.6667, 0.1667, 0.3295], ["H", 0.8333, 0.5, 0.3295], ["H", 0.0, 0.8333, 0.3295], ["H", 1.0, 0.3333, 0.3295], ["Ga", 0.0017, 0.5034, 0.9999], ["Ga", 0.176, 0.8319, 0.9973], ["Ga", 0.99, 0.995, 0.9981], ["Ga", 0.1605, 0.3316, 0.9978], ["Ga", 0.3323, 0.6646, 0.9988], ["Ga", 0.3291, 0.1638, 0.0001], ["Ga", 0.4975, 0.4957, 0.0009], ["Ga", 0.662, 0.8259, 0.0003], ["Ga", 0.5038, 0.0005, 1.0], ["Ga", 0.6652, 0.3305, 0.0068], ["Ga", 0.8342, 0.6653, 0.0007], ["Ga", 0.831, 0.1647, 0.0001], ["N", 0.168, 0.6662, 0.0136], ["N", 0.3368, 0.0022, 0.0128], ["N", 0.1597, 0.163, 0.0117], ["N", 0.3325, 0.4966, 0.0121], ["N", 0.4984, 0.8306, 0.0132], ["N", 0.498, 0.3314, 0.0138], ["N", 0.6667, 0.6596, 0.014], ["N", 0.8257, 0.9942, 0.0138], ["N", 0.6693, 0.1684, 0.0151], ["N", 0.8315, 0.4993, 0.0138], ["N", 0.0041, 0.8321, 0.0106], ["N", 0.9993, 0.3367, 0.0131], ["Ga", 0.1676, 0.6673, 0.0531], ["Ga", 0.3338, 0.9999, 0.0529], ["Ga", 0.1647, 0.1663, 0.0524], ["Ga", 0.3323, 0.4998, 0.0527], ["Ga", 0.4996, 0.8326, 0.0531], ["Ga", 0.4983, 0.3331, 0.0543], ["Ga", 0.6668, 0.6661, 0.0538], ["Ga", 0.8323, 0.999, 0.0533], ["Ga", 0.6673, 0.1652, 0.0547], ["Ga", 0.8349, 0.5013, 0.0543], ["Ga", 0.002, 0.8343, 0.0522], ["Ga", 0.0005, 0.3343, 0.0529], ["N", 0.0, 0.5, 0.0666], ["N", 0.1667, 0.8333, 0.0666], ["N", 0.0, 0.0, 0.0666], ["N", 0.1667, 0.3333, 0.0666], ["N", 0.3333, 0.6667, 0.0666], ["N", 0.3333, 0.1667, 0.0666], ["N", 0.5, 0.5, 0.0666], ["N", 0.6667, 0.8333, 0.0666], ["N", 0.5, 0.0, 0.0666], ["N", 0.6667, 0.3333, 0.0666], ["N", 0.8333, 0.6667, 0.0666], ["N", 0.8333, 0.1667, 0.0666], ["Ga", 0.0, 0.5, 0.1069], ["Ga", 0.1667, 0.8333, 0.1069], ["Ga", 0.0, 0.0, 0.1069], ["Ga", 0.1667, 0.3333, 0.1069], ["Ga", 0.3333, 0.6667, 0.1069], ["Ga", 0.3333, 0.1667, 0.1069], ["Ga", 0.5, 0.5, 0.1069], ["Ga", 0.6667, 0.8333, 0.1069], ["Ga", 0.5, 0.0, 0.1069], ["Ga", 0.6667, 0.3333, 0.1069], ["Ga", 0.8333, 0.6667, 0.1069], ["Ga", 0.8333, 0.1667, 0.1069], ["N", 0.1667, 0.6667, 0.1201], ["N", 0.3333, 1.0, 0.1201], ["N", 0.1667, 0.1667, 0.1201], ["N", 0.3333, 0.5, 0.1201], ["N", 0.5, 0.8333, 0.1201], ["N", 0.5, 0.3333, 0.1201], ["N", 0.6667, 0.6667, 0.1201], ["N", 0.8333, 1.0, 0.1201], ["N", 0.6667, 0.1667, 0.1201], ["N", 0.8333, 0.5, 0.1201], ["N", 0.0, 0.8333, 0.1201], ["N", 1.0, 0.3333, 0.1201], ["Ga", 0.1667, 0.6667, 0.1604], ["Ga", 0.3333, 1.0, 0.1604], ["Ga", 0.1667, 0.1667, 0.1604], ["Ga", 0.3333, 0.5, 0.1604], ["Ga", 0.5, 0.8333, 0.1604], ["Ga", 0.5, 0.3333, 0.1604], ["Ga", 0.6667, 0.6667, 0.1604], ["Ga", 0.8333, 1.0, 0.1604], ["Ga", 0.6667, 0.1667, 0.1604], ["Ga", 0.8333, 0.5, 0.1604], ["Ga", 0.0, 0.8333, 0.1604], ["Ga", 1.0, 0.3333, 0.1604], ["N", 0.0, 0.5, 0.1736], ["N", 0.1667, 0.8333, 0.1736], ["N", 0.0, 0.0, 0.1736], ["N", 0.1667, 0.3333, 0.1736], ["N", 0.3333, 0.6667, 0.1736], ["N", 0.3333, 0.1667, 0.1736], ["N", 0.5, 0.5, 0.1736], ["N", 0.6667, 0.8333, 0.1736], ["N", 0.5, 0.0, 0.1736], ["N", 0.6667, 0.3333, 0.1736], ["N", 0.8333, 0.6667, 0.1736], ["N", 0.8333, 0.1667, 0.1736], ["Ga", 0.0, 0.5, 0.2139], ["Ga", 0.1667, 0.8333, 0.2139], ["Ga", 0.0, 0.0, 0.2139], ["Ga", 0.1667, 0.3333, 0.2139], ["Ga", 0.3333, 0.6667, 0.2139], ["Ga", 0.3333, 0.1667, 0.2139], ["Ga", 0.5, 0.5, 0.2139], ["Ga", 0.6667, 0.8333, 0.2139], ["Ga", 0.5, 0.0, 0.2139], ["Ga", 0.6667, 0.3333, 0.2139], ["Ga", 0.8333, 0.6667, 0.2139], ["Ga", 0.8333, 0.1667, 0.2139], ["N", 0.1667, 0.6667, 0.227], ["N", 0.3333, 1.0, 0.227], ["N", 0.1667, 0.1667, 0.227], ["N", 0.3333, 0.5, 0.227], ["N", 0.5, 0.8333, 0.227], ["N", 0.5, 0.3333, 0.227], ["N", 0.6667, 0.6667, 0.227], ["N", 0.8333, 1.0, 0.227], ["N", 0.6667, 0.1667, 0.227], ["N", 0.8333, 0.5, 0.227], ["N", 0.0, 0.8333, 0.227], ["N", 1.0, 0.3333, 0.227], ["H", 0.3333, 1.0, 0.248], ["H", 0.1667, 0.1667, 0.248], ["H", 0.3333, 0.5, 0.248], ["H", 0.5, 0.8333, 0.248], ["H", 0.6667, 0.6667, 0.248], ["H", 0.6667, 0.1667, 0.248], ["H", 0.8333, 0.5, 0.248], ["H", 0.0, 0.8333, 0.248], ["H", 1.0, 0.3333, 0.248], ["Si", 0.1501, 0.615, 0.6353], ["O", 0.5412, 0.4377, 0.6883], ["Si", 0.3054, 0.7789, 0.9433], ["O", 0.5562, 0.4235, 0.8117], ["O", 0.0182, 0.0319, 0.7031], ["O", 0.9329, 0.4924, 0.7999], ["O", 0.692, 0.6186, 0.726], ["O", 0.2998, 0.3228, 0.9217], ["O", 0.3098, 0.5494, 0.8686], ["O", 0.5155, 0.4749, 0.9588], ["O", 0.0644, 0.546, 0.8751], ["O", 0.1518, 0.3224, 0.6135], ["Si", 0.6547, 0.7394, 0.89], ["O", 0.1266, 0.4023, 0.9072], ["O", 0.8122, 0.5327, 0.6723], ["Si", 0.9626, 0.2098, 0.8343], ["Si", 0.4591, 0.4631, 0.664], ["Ba", 0.7603, 0.525, 0.8459], ["O", 0.0285, 0.3074, 0.6605], ["Si", 0.6033, 0.0131, 0.9353], ["O", 0.4758, 0.8021, 0.6451], ["O", 0.4124, 0.8218, 0.772], ["O", 0.5382, 0.7872, 0.8861], ["O", 0.7022, 0.3841, 0.7161], ["O", 0.0109, 0.133, 0.7516], ["Ba", 0.4229, 0.5588, 0.7906], ["O", 0.0289, 0.4707, 0.618], ["Si", 0.4401, 0.7996, 0.7413], ["O", 0.6744, 0.2774, 0.7931], ["O", 0.3513, 0.2005, 0.9638], ["O", 0.8433, 0.5561, 0.7569], ["O", 0.8185, 0.8816, 0.7404], ["Si", 0.701, 0.4884, 0.74], ["Si", 0.6566, 0.9721, 0.7001], ["O", 0.6291, 0.7486, 0.9655], ["O", 0.3004, 0.701, 0.723], ["Si", 0.8362, 0.3233, 0.7967], ["O", 0.536, 0.9398, 0.7227], ["O", 0.7563, 0.3909, 0.9398], ["O", 0.1914, 0.3821, 0.7731], ["Si", 0.9752, 0.646, 0.6789], ["O", 0.6973, 0.8322, 0.6185], ["O", 0.8437, 0.7099, 0.6151], ["O", 0.6587, 0.3364, 0.6129], ["Si", 0.04, 0.2551, 0.7746], ["O", 0.2423, 0.8564, 0.9621], ["O", 0.0802, 0.3346, 0.8527], ["Si", 0.6678, 0.4046, 0.6848], ["O", 0.2392, 0.9658, 0.8347], ["O", 0.6401, 0.1452, 0.9156], ["O", 0.1442, 0.4374, 0.7089], ["Si", 0.9325, 0.9567, 0.8642], ["O", 0.1657, 0.3565, 0.9611], ["Ba", 0.1427, 0.0063, 0.7872], ["O", 0.5145, 0.2961, 0.9197], ["O", 0.0686, 0.7586, 0.7824], ["Si", 0.1694, 0.4229, 0.6765], ["O", 0.4617, 0.6187, 0.6066], ["Si", 0.6461, 0.6349, 0.9493], ["Si", 0.9149, 0.0367, 0.7265], ["Si", 0.1411, 0.5718, 0.7228], ["O", 0.3278, 0.6709, 0.9619], ["O", 0.0628, 0.6778, 0.6503], ["O", 0.8894, 0.0639, 0.8513], ["O", 0.1655, 0.019, 0.6605], ["Si", 0.99, 0.6026, 0.773], ["O", 0.7206, 0.371, 0.8841], ["Si", 0.8763, 0.5502, 0.9438], ["O", 0.8443, 0.2494, 0.8255], ["O", 0.1072, 0.7947, 0.8773], ["O", 0.2617, 0.7077, 0.6127], ["O", 0.5934, 0.0438, 0.9674], ["Si", 0.6762, 0.7548, 0.7264], ["O", 0.9275, 0.9635, 0.9626], ["Si", 0.4621, 0.6761, 0.86], ["O", 0.9401, 0.6259, 0.9147], ["Si", 0.013, 0.3095, 0.627], ["O", 0.6461, 0.6468, 0.9166], ["O", 0.0159, 0.1512, 0.924], ["O", 0.6251, 0.0255, 0.6714], ["Si", 0.5421, 0.3118, 0.789], ["O", 0.3654, 0.9598, 0.6552], ["O", 0.0768, 0.5519, 0.7532], ["Si", 0.263, 0.9983, 0.6379], ["O", 0.7323, 0.9797, 0.9304], ["Ba", 0.4554, 0.9683, 0.8136], ["O", 0.2163, 0.5663, 0.6595], ["O", 0.5541, 0.0298, 0.6164], ["Si", 0.5334, 0.2842, 0.6336], ["O", 0.8825, 0.8829, 0.6588], ["O", 0.6619, 0.8252, 0.6978], ["O", 0.8998, 0.2706, 0.7727], ["Si", 0.4153, 0.3157, 0.9405], ["O", 0.4764, 0.394, 0.6359], ["O", 0.5675, 0.3982, 0.7594], ["Si", 0.0205, 0.9364, 0.678], ["O", 0.4062, 0.1614, 0.7881], ["O", 0.9907, 0.5678, 0.9656], ["Si", 0.5093, 0.9614, 0.6465], ["Si", 0.0809, 0.6667, 0.8967], ["O", 0.8657, 0.1962, 0.615], ["O", 0.8113, 0.0844, 0.7124], ["Si", 0.1194, 0.9132, 0.8565], ["Si", 0.149, 0.3068, 0.9296], ["O", 0.4616, 0.7378, 0.8308], ["O", 0.2046, 0.6985, 0.9173], ["O", 0.0014, 0.7934, 0.6909], ["O", 0.0225, 0.1792, 0.8058], ["O", 0.4493, 0.888, 0.9277], ["Si", 0.6608, 0.3, 0.9126], ["O", 0.0945, 0.0278, 0.8746], ["O", 0.5948, 0.2711, 0.6634], ["O", 0.9562, 0.854, 0.842], ["O", 0.5487, 0.6279, 0.6578], ["O", 0.38, 0.1492, 0.6216], ["Si", 0.8868, 0.0647, 0.9453], ["Si", 0.5426, 0.7169, 0.6326], ["O", 0.8796, 0.1796, 0.9647], ["O", 0.173, 0.9024, 0.6132], ["O", 0.8156, 0.8571, 0.8861], ["O", 0.0366, 0.5894, 0.7021], ["O", 0.2989, 0.3953, 0.6732], ["Si", 0.1455, 0.4564, 0.8761], ["Si", 0.8587, 0.8539, 0.6263], ["O", 0.5339, 0.7165, 0.7434], ["O", 0.5892, 0.6304, 0.8633], ["O", 0.7917, 0.6302, 0.9593], ["O", 0.9717, 0.9945, 0.612]]}, "definitions": "The barrier for holes is the channel's valence edge less the insulator's, and that for electrons is the insulator's conduction edge less the channel's. By our own rule, the glass's valence edge passes over one filled level for every 20 anions, which in oxides usually puts it 0.2 to 0.7 eV under the highest, and with nitrogen can put it further. Its conduction edge passes over up to as many empty levels that are spread over fewer than ten atoms.", "run_times": ["r²SCAN and HSE06 on the channel's crystal (4 atoms): 11 s on 16 vCPUs (Intel Xeon).", "melt, quench and vibrations of the glass with PET-MAD, 6 runs (113 atoms): 2,093 to 2,197 s each on 4 vCPUs (AMD EPYC).", "r²SCAN relaxation of the glass in the DFT code, 6 runs (113 atoms): 228 to 357 s each on 16 vCPUs (AMD EPYC, Intel Xeon).", "levels of the glass in the DFT code, once with HSE06 and twice with dielectric-dependent PBE0, 6 runs (113 atoms): 229 to 503 s each on 16 vCPUs (AMD EPYC, Intel Xeon).", "melt and quench of the insulator on the channel with PET-MAD, 10 runs (296 atoms): 803 to 2,143 s each on 16 vCPUs (AMD EPYC, Intel Xeon).", "r²SCAN relaxation of the stack in the DFT code, 10 runs (386 atoms): 440 to 1,525 s each on 16 vCPUs (AMD EPYC, Intel Xeon)."]}